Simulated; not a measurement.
{"formula": "Y4MgV3O12", "space_group": "P-1", "property": "dielectric response", "method": {"name": "r²SCAN+U (U = 1 eV on V) finite displacements for the vibrations and the Born charges, by forces and Berry phases, and HSE06 perturbation theory for the electronic permittivity, at 0 K, in its magnetic order", "program": "dft", "known_error": "In our tests of this method on magnetic insulators in which HSE06 gave a value, most of them with a U, the electronic permittivity was typically 5% from the measured one (12 crystals, whose mean errors reached 10%), and the static one typically 7% (15, many measured at room temperature, whose mean errors reached 21%)."}, "notes": ["Perturbation theory here doesn't take r²SCAN with spin, so the electronic permittivity is HSE06's, on the same structure.", "The indices and the reflectance, at normal incidence, hold well below the gap and above the vibrations, and the polarisability is by Clausius and Mossotti's relation. A single permittivity is a mean over directions, and the single index and the reflectance follow from the mean electronic permittivity. The principal indices are listed lowest first, and the birefringence is their spread.", "Tensors have x along a and y in the plane of a and b, and a Born tensor is that of the atom at its site's listed position, with a row for each direction of the field. An element's sites are numbered in the structure's order.", "The listed frequencies are harmonic, at Γ and transverse, with each degenerate set given once. Stability away from Γ wasn't calculated.", "The remaining notes are on the crystal's structure and ground state.", "In our tests on oxides, the gap in r²SCAN with a U missed measured ones by 0.5 eV on average, and was about as often too wide as too narrow.", "r²SCAN+U can choose the wrong magnetic order, or give one to a crystal that really has none."], "caution": "Some of these results are doubtful; see the notes after them.", "values": {"static_permittivity": 20.4, "electronic_permittivity": 4.55, "ionic_permittivity": 15.9, "refractive_index": 2.13, "principal_refractive_indices": [2.107, 2.117, 2.172], "birefringence": 0.065, "reflectance_below_the_gap": 0.131, "electronic_polarisability_Å3_per_formula_unit": 28.9, "static_permittivity_tensor": [[22.7, 0.2, -0.1], [0.2, 18.4, 0.7], [-0.1, 0.7, 20.2]], "electronic_permittivity_tensor": [[4.57, 0.12, 0.01], [0.12, 4.62, 0], [0.01, 0, 4.44]], "born_charges_e": [{"site": "Y1", "mean": 3.86, "tensor": [[4.44, -0.34, 0.09], [-0.05, 3.54, -0.03], [-0.04, -0.25, 3.6]]}, {"site": "Y2", "mean": 3.9, "tensor": [[3.66, 0.12, 0.13], [0.17, 4.38, 0.07], [-0.12, 0.19, 3.67]]}, {"site": "Mg", "mean": 2.39, "tensor": [[2.43, 0.33, -0.28], [-0.04, 2.52, 0.08], [0.18, 0.13, 2.22]]}, {"site": "V1", "mean": 3.45, "tensor": [[3.15, 0.69, 0.03], [0.64, 3.75, 0.06], [-0.2, 0.02, 3.44]]}, {"site": "V2", "mean": 5.11, "tensor": [[5.1, 0.42, 0.13], [0.06, 4.68, 0.22], [-0.02, 0.29, 5.57]]}, {"site": "V3", "mean": 3.43, "tensor": [[3.85, -0.19, -0.29], [0.2, 3.94, 0.09], [-0.42, -0.22, 2.49]]}, {"site": "O1", "mean": -2.47, "tensor": [[-2.57, 0.26, 0.35], [0.36, -2.25, 0.19], [0.32, 0.15, -2.6]]}, {"site": "O2", "mean": -2.51, "tensor": [[-2.76, -0.72, -0.19], [-0.81, -3.0, -0.33], [0.16, -0.15, -1.78]]}, {"site": "O3", "mean": -2.58, "tensor": [[-3.11, -0.47, -0.23], [-0.52, -2.36, -0.18], [-0.29, -0.09, -2.27]]}, {"site": "O4", "mean": -2.45, "tensor": [[-2.53, 0.61, 0.1], [0.47, -2.91, -0.22], [0.08, -0.22, -1.9]]}, {"site": "O5", "mean": -2.46, "tensor": [[-2.19, 0.25, -0.27], [0.31, -3.04, 0.39], [-0.37, 0.4, -2.14]]}, {"site": "O6", "mean": -2.48, "tensor": [[-2.19, -0.34, 0.21], [-0.35, -1.82, -0.11], [0.49, -0.12, -3.43]]}], "infrared_active_frequencies_cm-1": [109, 134, 153, 165, 190, 204, 209, 229, 250, 275, 280, 304, 324, 328, 342, 359, 361, 368, 375, 393, 397, 405, 431, 436, 478, 509, 511, 521, 531, 535, 546, 578, 595], "permittivity_that_each_adds": [0.01, 0.3, 0.36, 2.14, 1.36, 1.92, 0.71, 1.06, 0.08, 0.08, 0.57, 1.28, 0.06, 0.26, 0.66, 0.24, 0.26, 0.09, 0.43, 0.53, 0.66, 0.56, 0.59, 0.51, 0.31, 0.06, 0.11, 0.03, 0.12, 0.13, 0.15, 0.13, 0.13], "other_optical_frequencies_cm-1": [139, 146, 160, 171, 174, 211, 255, 266, 311, 315, 343, 348, 388, 416, 440, 466, 483, 495, 500, 519, 548, 625, 661, 680], "highest_polar_longitudinal_frequency_cm-1": 736}, "structure": {"cell": {"a": 5.261, "b": 5.584, "c": 7.62, "alpha": 90.12, "beta": 89.83, "gamma": 91.22}, "sites": [["Y", "2i", 0.0254, 0.5736, 0.7508], ["Y", "2i", 0.4916, 0.0635, 0.7498], ["Mg", "1a", 0, 0, 0], ["V", "1b", 0, 0, 0.5], ["V", "1e", 0.5, 0.5, 0], ["V", "1h", 0.5, 0.5, 0.5], ["O", "2i", 0.1065, 0.0422, 0.2535], ["O", "2i", 0.1916, 0.3038, 0.558], ["O", "2i", 0.2088, 0.3161, 0.9464], ["O", "2i", 0.3145, 0.7988, 0.556], ["O", "2i", 0.3158, 0.7968, 0.943], ["O", "2i", 0.3841, 0.5414, 0.2451]], "relaxed_in": "r²SCAN+U (U = 1 eV on V)", "starting_structure": "a guess, made by putting other elements into another crystal's structure, and relaxing or resizing it with learned potentials"}, "ground_state": {"method": "r²SCAN+U", "program": "dft", "energy_above_hull_meV_per_atom": 1, "magnetic_order": "antiferromagnetic"}, "notes_on_the_results": {"notes": ["Of the 15.9 that the ions add to the mean permittivity, 2.14 comes from the vibration at 165 cm⁻¹ (kinetic energy 56% O, 27% Y and 16% V), 1.92 from that at 204 cm⁻¹ (45% O, 30% Y and 20% V) and 1.36 from that at 190 cm⁻¹ (39% V, 33% O and 25% Y). The lowest vibration that adds 0.1 or more is at 134 cm⁻¹ (76% Y and 17% V), and adds 0.30. The polar vibrations' mean frequency, weighted by what each adds and taken over inverse squares, is 233 cm⁻¹.", "The lowest optical vibration's kinetic energy is 72% Y and 18% O, and the highest one's 100% O.", "Where the gap without exact exchange is narrow or closed, as it is here, HSE06's electronic permittivity can be far off.", "The structure's symmetry forbids piezoelectricity.", "For comparison, the crystal was relaxed again and calculated wholly in PBEsol, with a U of 2.4 eV on V. Its volume there is 1.3% smaller. Its gap on the k-mesh is then 0.76 eV. That gives a mean electronic permittivity of 5.80 and a static one of 21.7, with the lowest vibration at 107 cm⁻¹. That relaxation, and any run in PBEsol with phonons or Berry phases, count in this record's times, but not in its values."]}, "run_times": {"this_property": ["r²SCAN+U finite-difference Γ-point phonons with their ground state (40 atoms, 90 k-points, spin-polarised): 1.9 h on 16 vCPUs (AMD EPYC).", "r²SCAN+U single point with Berry-phase polarisation, 61 runs (40 atoms, 5×5×5 k-mesh, spin-polarised): 1.7 to 8.0 min each on 16 vCPUs, summing to 3.6 h.", "HSE06 single point (40 atoms, 16 k-points, spin-polarised): 47 min on 16 vCPUs (AMD EPYC).", "HSE06 DFPT permittivity and Born charges with their ground state (40 atoms, 16 k-points, further k-points of its own for the field's response, spin-polarised): 15 min on 32 vCPUs (AMD EPYC).", "PBEsol+U single point, 4 runs (40 atoms, spin-polarised): from 11 s (3×3×3 k-mesh) to 77 s (128 k-points) on 16 vCPUs (AMD EPYC), summing to 2.6 min.", "PBEsol+U search for the lowest filling of the orbitals (40 atoms, 8 k-points, spin-polarised, light settings): 4.2 min on 4 vCPUs (Intel Xeon).", "PBEsol+U relaxation (40 atoms, 48 k-points, spin-polarised, 8 steps): 64 s on 16 vCPUs (AMD EPYC).", "PBEsol+U single point with band energies, 2 runs (40 atoms, 90 k-points, spin-polarised): 56 s (bands at 51 k-points) and 1.9 min (bands at 176 k-points) on 16 vCPUs (AMD EPYC).", "PBEsol+U DFPT Γ-point phonons, permittivity and Born charges with their ground state (40 atoms, 48 k-points, further k-points of its own for the field's response, spin-polarised): 38 min on 16 vCPUs (AMD EPYC).", "Together these used 121 vCPU-hours."]}}